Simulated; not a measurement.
{"material": "amorphous SiO₂/largely crystalline HfO₂ with an oxide layer of 75% Ge and 25% Pm", "family": "dipole layers between amorphous silica and largely crystalline hafnia", "design": {"dopant": "Ge", "codopant": "Pm", "share": 25}, "added_cations_1e14_per_cm2": {"Ge": 5.44, "Pm": 1.81}, "method": "Learned potentials made this structure. NEP89 quenched the two films, and PET-MAD relaxed them, and then, with every mass set to 25 u, melted the middle of the stack at 5000 K, held it at 3200 K for 4.5 ps, cooled it to 1400 K in 9 ps and then to 100 K, and relaxed it. r²SCAN in our DFT code at 500 eV (PAW, Γ point, dipole correction) then relaxed it for up to 12 steps, towards 0.12 eV/Å. Atoms tagged 0 stayed where the potentials put them, and those tagged 2 moved as one body. The undoped stacks' and crystalline oxides' values were calculated beforehand in our DFT code, with the same PAW files. A threshold shift is the vacuum step of a blank, which is the same stack with a layer of HfO₂, less this stack's. The learned potential is poor for open 4f shells, so it melted La in place of Pm, and only the DFT relaxation tells the two apart. There Pm is trivalent, with its 4f electrons held in the core, so their levels are left out of the gap.", "check_against_measurements": "This method missed its check: for six elements, differences between mean shifts were 0.32 V off, where 0.25 was allowed and predicting no change gives 0.44. That supports a large change's direction, and not its size. The other quantities are unchecked. No measured shift was compared for Ge. No measured shift was compared for Pm.", "limits": "There is no silicon channel, gate metal or fixed charge, and the layer was put at the interface by hand. The potentials have no explicit long-range electrostatics. PET-MAD's energies favour large dipoles more than r²SCAN's do, so it probably exaggerates differences between layers. The slab's free faces can set its gap. The melt's height is fixed by an assumed volume for each oxide, which the added thickness mostly repeats.", "note": "This is one small glass. Its step scatters from glass to glass by 0.6 to 1.2 V, depending on the layer, so only the mean of many is a prediction. A state's shares are as our DFT code divides it among the atoms, and another division would give other shares.", "caution": "Some of these results are doubtful; see the notes after them.", "zero_of_the_shifts": "The blank only adds HfO₂ to HfO₂, which should shift nothing, yet its vacuum step lies 0.26 ± 0.05 V from that of the stack with no layer, for an unknown cause. So the zero of these shifts is unsure by about that much, and those from the blank were mostly more negative than the measured ones. This layer's mean shift is negative from the blank and positive from the stack with no layer, so the calculation doesn't show which way it moves a threshold.", "threshold_shift_of_all_cells_V": {"mean": -0.128, "standard_error": 0.075, "cells": 126, "mean_from_the_stack_with_no_layer": 0.147}, "r2SCAN": {"vacuum_step_hafnia_less_silica_eV": -2.314, "slab_gap_eV": 2.969, "highest_filled_state_shares": {"Si": 0.05, "O": 0.95, "Hf": 0.0, "Pm": 0.0, "Ge": 0.0}, "lowest_empty_state_shares": {"Si": 0.03, "O": 0.57, "Hf": 0.1, "Pm": 0.04, "Ge": 0.26}, "threshold_shift_V": 0.172, "largest_force_left_eV_per_angstrom": 0.282, "dopants": {"Ge": {"effective_coordination_number": 3.96, "oxygen_bond_angstrom": 1.766, "share_of_its_oxygens_on_Si": 0.41, "share_of_its_oxygens_on_Hf": 0.5}, "Pm": {"effective_coordination_number": 6.92, "oxygen_bond_angstrom": 2.44, "share_of_its_oxygens_on_Si": 0.2, "share_of_its_oxygens_on_Hf": 0.8}}, "Si_O_Si_bridges": 43, "oxygens_on_one_Si": 11, "O_O_bonds": 0}, "structure_from_the_learned_potentials": {"cell_angstrom": [10.5, 10.5, 29.0], "elements": "Si Si O O O Si O Si Si O O Si O O Si O O O O O O Si O O Si Si Si Si O O O Si O O O O Si O Si O O O O O Si O O O Si O O Si O Si O O Si O O O Si O Si O O O O O Si O Si O Hf O Hf O O O O O O O O O Hf Hf Hf Hf O O O O O O O Hf Hf Hf O O O O O Hf Hf O O O O Hf O Hf O O O Hf O Hf Hf O Hf O O Hf O O O O Hf Hf Hf O Hf O O O O O Hf O Hf O O O Pm O Ge Ge O O Ge O Ge O O O Ge O O O Ge O O Pm O O O", "tags": "11010011101110000100101101000010011000100000001101111100010111110011101111111111112121212122211211222122222122221212212212121221212111212111122211111111111111111111111", "positions_angstrom": [[1.54, 3.783, 15.334], [5.764, 7.55, 9.408], [6.332, 1.3, 5.087], [3.201, 5.42, 12.236], [5.314, 8.679, 8.295], [4.929, 1.329, 5.941], [4.477, 2.105, 11.51], [8.284, 3.743, 10.462], [1.344, 0.022, 12.406], [9.841, 3.925, 6.814], [6.867, 3.183, 11.071], [7.888, 0.422, 12.78], [1.167, 3.784, 11.497], [1.359, 10.039, 5.334], [8.41, 9.022, 7.281], [3.289, 8.158, 5.514], [5.456, 6.79, 6.31], [8.401, 5.23, 11.278], [3.045, 9.826, 7.527], [9.927, 9.384, 6.852], [4.532, 6.626, 9.909], [8.284, 3.799, 7.276], [2.321, 1.924, 10.084], [7.776, 9.61, 13.721], [10.483, 0.13, 5.979], [10.408, 7.674, 11.971], [7.74, 1.018, 5.862], [6.879, 6.454, 7.005], [4.402, 2.863, 6.021], [0.426, 1.409, 6.849], [0.548, 1.124, 11.56], [3.821, 6.833, 6.293], [3.861, 0.31, 5.251], [9.11, 1.35, 13.347], [0.264, 2.906, 14.806], [8.003, 7.577, 6.676], [0.567, 2.962, 7.24], [3.082, 6.84, 7.772], [0.72, 2.491, 10.486], [7.867, 2.301, 6.848], [8.279, 9.181, 8.873], [9.19, 0.723, 5.108], [6.716, 6.516, 8.624], [3.444, 5.372, 5.667], [4.472, 10.071, 8.3], [1.948, 3.514, 6.666], [6.574, 1.376, 12.947], [4.319, 0.093, 9.804], [2.856, 9.693, 5.897], [9.572, 7.034, 13.261], [9.508, 2.797, 10.782], [3.496, 5.816, 8.933], [6.603, 8.232, 10.621], [9.282, 2.621, 14.306], [8.104, 3.951, 8.868], [0.556, 2.949, 8.859], [3.469, 4.04, 6.616], [0.888, 6.476, 11.612], [7.447, 10.14, 6.643], [9.595, 7.542, 15.962], [5.842, 2.593, 12.151], [2.877, 0.011, 11.88], [1.849, 5.21, 11.32], [2.703, 3.557, 14.224], [3.98, 4.497, 8.121], [5.157, 0.792, 7.475], [2.235, 5.392, 9.784], [8.068, 10.365, 11.268], [3.454, 1.062, 10.779], [7.414, 4.981, 6.58], [8.059, 8.965, 10.438], [9.257, 7.986, 10.893], [7.553, 6.575, 19.801], [2.923, 8.28, 20.148], [7.538, 1.013, 19.951], [4.085, 4.814, 18.303], [9.259, 10.481, 19.712], [7.214, 4.503, 17.807], [7.337, 6.356, 14.095], [4.506, 7.411, 17.828], [5.893, 5.346, 19.915], [9.203, 2.592, 20.258], [2.368, 9.516, 23.904], [8.603, 4.04, 13.782], [2.366, 2.832, 22.379], [2.449, 3.706, 18.666], [5.866, 8.08, 22.384], [7.918, 8.196, 15.038], [4.117, 6.677, 21.898], [6.151, 2.59, 20.278], [9.368, 9.512, 23.909], [7.616, 9.199, 22.092], [2.366, 1.455, 23.851], [9.497, 7.639, 20.223], [2.341, 8.594, 16.069], [4.119, 0.166, 23.476], [4.136, 7.589, 15.756], [9.148, 3.597, 18.301], [2.367, 6.706, 23.854], [0.617, 9.199, 22.088], [0.62, 6.678, 21.897], [4.422, 5.766, 14.878], [0.616, 3.949, 22.086], [5.867, 2.832, 22.379], [7.618, 0.165, 23.477], [2.364, 4.264, 23.905], [7.615, 6.679, 21.898], [2.36, 5.492, 19.975], [4.116, 1.428, 21.895], [7.617, 5.415, 23.477], [0.619, 1.427, 21.893], [9.367, 2.831, 22.378], [8.977, 5.17, 19.703], [5.868, 4.26, 23.908], [0.515, 4.273, 18.795], [4.116, 5.416, 23.479], [7.618, 1.427, 21.894], [5.949, 8.854, 18.12], [0.618, 5.415, 23.476], [9.367, 6.702, 23.851], [0.355, 1.385, 19.739], [4.117, 3.95, 22.09], [0.557, 6.796, 17.99], [9.367, 8.081, 22.383], [1.578, 10.372, 19.227], [4.12, 9.202, 22.087], [9.367, 1.451, 23.847], [2.067, 3.351, 16.764], [2.368, 8.082, 22.381], [3.442, 10.198, 19.771], [0.618, 0.166, 23.475], [5.797, 7.864, 20.136], [4.148, 6.487, 19.684], [8.569, 9.977, 16.407], [5.866, 9.51, 23.913], [4.086, 10.014, 17.94], [9.368, 4.262, 23.906], [9.365, 4.772, 16.586], [5.656, 3.61, 18.669], [7.67, 1.913, 18.095], [0.363, 5.998, 19.879], [5.868, 1.45, 23.846], [7.618, 3.95, 22.089], [5.864, 6.701, 23.854], [6.723, 4.441, 15.561], [7.712, 7.893, 18.275], [4.521, 1.225, 17.024], [3.886, 4.648, 13.612], [6.044, 10.322, 19.547], [3.995, 2.034, 18.549], [7.686, 0.961, 16.595], [2.083, 2.496, 20.232], [8.499, 5.642, 12.953], [5.429, 3.78, 13.28], [1.208, 5.429, 15.374], [1.488, 0.15, 14.043], [10.476, 6.097, 16.446], [10.323, 1.95, 17.943], [6.177, 8.068, 16.007], [5.45, 2.788, 16.622], [2.782, 9.974, 15.008], [8.181, 2.31, 15.541], [3.382, 0.963, 15.738], [10.05, 8.982, 18.125], [4.142, 9.019, 14.381], [6.073, 0.227, 16.709], [0.663, 9.036, 12.289]]}, "structure_after_r2SCAN": {"cell_angstrom": [10.5, 10.5, 29.0], "elements": "Si Si O O O Si O Si Si O O Si O O Si O O O O O O Si O O Si Si Si Si O O O Si O O O O Si O Si O O O O O Si O O O Si O O Si O Si O O Si O O O Si O Si O O O O O Si O Si O Hf O Hf O O O O O O O O O Hf Hf Hf Hf O O O O O O O Hf Hf Hf O O O O O Hf Hf O O O O Hf O Hf O O O Hf O Hf Hf O Hf O O Hf O O O O Hf Hf Hf O Hf O O O O O Hf O Hf O O O Pm O Ge Ge O O Ge O Ge O O O Ge O O O Ge O O Pm O O O", "tags": "11010011101110000100101101000010011000100000001101111100010111110011101111111111112121212122211211222122222122221212212212121221212111212111122211111111111111111111111", "positions_angstrom": [[1.405, 3.517, 15.229], [5.729, 7.527, 9.395], [6.332, 1.3, 5.087], [3.174, 5.25, 12.217], [5.314, 8.679, 8.295], [4.929, 1.329, 5.941], [4.347, 2.052, 11.489], [8.225, 3.623, 10.441], [1.23, -0.177, 12.294], [9.841, 3.925, 6.814], [6.812, 2.998, 11.018], [7.76, 0.219, 12.752], [1.211, 3.588, 11.454], [1.359, 10.039, 5.334], [8.41, 9.022, 7.281], [3.289, 8.158, 5.514], [5.456, 6.79, 6.31], [8.277, 5.08, 11.291], [3.045, 9.826, 7.527], [9.927, 9.384, 6.852], [4.507, 6.597, 9.906], [8.284, 3.799, 7.276], [2.232, 1.718, 10.005], [7.586, 9.438, 13.726], [10.483, 0.13, 5.979], [10.309, 7.46, 11.905], [7.74, 1.018, 5.862], [6.879, 6.454, 7.005], [4.402, 2.863, 6.021], [0.426, 1.409, 6.849], [0.445, 0.949, 11.473], [3.821, 6.833, 6.293], [3.861, 0.31, 5.251], [8.964, 1.159, 13.317], [0.104, 2.68, 14.724], [8.003, 7.577, 6.676], [0.567, 2.962, 7.24], [3.082, 6.84, 7.772], [0.671, 2.354, 10.438], [7.867, 2.301, 6.848], [8.279, 9.181, 8.873], [9.19, 0.723, 5.108], [6.716, 6.516, 8.624], [3.444, 5.372, 5.667], [4.472, 10.071, 8.3], [1.948, 3.514, 6.666], [6.43, 1.149, 12.84], [4.319, 0.03, 9.822], [2.856, 9.693, 5.897], [9.389, 6.918, 13.204], [9.468, 2.701, 10.762], [3.463, 5.804, 8.934], [6.565, 8.17, 10.627], [9.109, 2.428, 14.267], [8.104, 3.951, 8.868], [0.556, 2.949, 8.859], [3.469, 4.04, 6.616], [0.754, 6.195, 11.704], [7.447, 10.14, 6.643], [9.357, 7.278, 15.898], [5.768, 2.43, 12.095], [2.799, -0.101, 11.872], [1.816, 5.046, 11.301], [2.577, 3.347, 14.123], [3.98, 4.497, 8.121], [5.157, 0.792, 7.475], [2.192, 5.39, 9.786], [8.107, 10.175, 11.286], [3.38, 0.946, 10.767], [7.414, 4.981, 6.58], [8.046, 8.819, 10.404], [9.193, 7.75, 10.785], [7.257, 5.969, 19.633], [2.565, 7.773, 20.042], [7.288, 0.653, 19.809], [3.804, 4.364, 18.261], [8.979, 10.082, 19.583], [6.993, 4.341, 17.912], [7.172, 6.134, 14.104], [4.275, 6.879, 17.725], [5.552, 4.86, 19.946], [8.97, 2.173, 20.139], [2.093, 9.034, 23.785], [8.43, 3.86, 13.786], [2.091, 2.349, 22.26], [2.164, 3.267, 18.552], [5.59, 7.598, 22.265], [7.684, 7.998, 15.01], [3.841, 6.195, 21.779], [5.858, 2.15, 20.166], [9.092, 9.03, 23.79], [7.34, 8.717, 21.973], [2.09, 0.973, 23.732], [9.246, 7.233, 20.099], [2.094, 8.245, 15.899], [3.843, -0.316, 23.357], [3.905, 7.291, 15.69], [8.955, 3.277, 18.241], [2.091, 6.224, 23.735], [0.341, 8.717, 21.97], [0.344, 6.196, 21.778], [4.344, 5.477, 14.869], [0.341, 3.467, 21.967], [5.591, 2.35, 22.26], [7.342, -0.317, 23.358], [2.089, 3.782, 23.786], [7.339, 6.197, 21.779], [2.089, 4.996, 19.929], [3.84, 0.946, 21.776], [7.342, 4.933, 23.358], [0.344, 0.945, 21.774], [9.091, 2.349, 22.259], [8.834, 4.722, 19.756], [5.592, 3.778, 23.789], [0.302, 4.032, 18.505], [3.841, 4.933, 23.36], [7.342, 0.945, 21.775], [5.699, 8.358, 18.076], [0.342, 4.933, 23.357], [9.092, 6.22, 23.732], [0.078, 0.897, 19.611], [3.842, 3.468, 21.972], [0.326, 6.519, 17.889], [9.091, 7.599, 22.264], [1.194, 9.844, 18.966], [3.844, 8.72, 21.968], [9.091, 0.969, 23.728], [1.94, 2.985, 16.619], [2.092, 7.6, 22.262], [3.046, 9.685, 19.535], [0.342, -0.316, 23.356], [5.539, 7.385, 20.002], [3.845, 6.021, 19.589], [8.254, 9.676, 16.457], [5.591, 9.027, 23.794], [3.855, 9.397, 17.866], [9.092, 3.78, 23.787], [9.04, 4.545, 16.506], [5.425, 3.245, 18.591], [7.398, 1.66, 17.986], [0.153, 5.659, 19.748], [5.592, 0.968, 23.727], [7.342, 3.468, 21.97], [5.588, 6.219, 23.735], [6.665, 4.266, 15.54], [7.472, 7.325, 18.148], [4.341, 1.125, 16.711], [3.825, 4.403, 13.566], [5.945, 9.87, 19.346], [3.819, 1.621, 18.329], [7.415, 0.705, 16.483], [1.828, 1.979, 20.064], [8.359, 5.483, 12.954], [5.398, 3.572, 13.287], [1.013, 5.143, 15.35], [1.265, -0.146, 13.943], [10.234, 5.813, 16.358], [10.14, 1.657, 17.869], [5.936, 7.819, 15.965], [5.252, 2.676, 16.44], [2.563, 9.637, 14.875], [7.999, 2.095, 15.499], [3.11, 0.647, 15.622], [9.628, 8.508, 18.09], [3.969, 8.736, 14.301], [5.778, 0.061, 16.468], [0.631, 8.809, 12.088]]}, "notes_on_the_results": {"known_limit": "Where our DFT code holds a lanthanide's 4f shell in the core, it uses pslibrary's PAW files with an added f projector. That projector was set by agreement with VASP, so a repeat in VASP isn't wholly independent. "}, "run_times": ["melt and quench of 2 cells with the learned potential PET-MAD, 64 runs (167 atoms): 2,065 to 4,726 s each on 4 vCPUs (AMD EPYC, Intel Xeon).", "r²SCAN relaxation in our DFT code, 127 runs (167 atoms): 105 to 1,175 s each on 16 vCPUs (AMD EPYC, Intel Xeon).", "HSE06 single point in our DFT code, 4 runs (167 atoms): 451 to 855 s each on 16 vCPUs (AMD EPYC)."]}